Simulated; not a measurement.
{"formula": "Fe2Ni3Ir", "space_group": "P2_1/m", "property": "Mössbauer parameters", "of": {"nucleus": "193Ir"}, "method": {"name": "r²SCAN", "program": "dft", "known_error": "These runs use the DFT code's usual PAW data, as the ground state did."}, "notes": ["The hyperfine field rests on the calculated magnetic order, leaves out its orbital and dipolar parts, which can be as large, and isn't given as a value. It has hardly been tested at this nucleus, and may be several times off.", "Spin–orbit coupling is left out, which can move the gradients at and beside Ir. In our tests it moved some heavy elements' by next to nothing, and Bi's in Bi₂Se₃ by over half.", "The gradients are those of the magnetic state, whose order, uneven filling of the orbitals or slight distortion can give a site a gradient or an asymmetry that the structure's symmetry forbids.", "The remaining notes are on the crystal's structure and ground state.", "r²SCAN puts the magnetic metals Cr, Fe and Co too low in energy beside many of their compounds, so one that has been made can seem unstable, most of all where that element is among its competing phases.", "The magnetic orders were compared without spin–orbit coupling, which is strong on Ir, and can change which is lowest.", "r²SCAN can give a metal moments that are too large, or that the real one lacks, and can choose the wrong order."], "structure": {"cell": {"a": 5.121, "b": 3.645, "c": 7.586, "beta": 91.53}, "sites": [["Fe", "2e", 0.13, 0.25, 0.0875], ["Fe", "2e", 0.6504, 0.25, 0.4118], ["Ni", "2e", 0.114, 0.25, 0.7542], ["Ni", "2e", 0.123, 0.25, 0.4196], ["Ni", "2e", 0.6356, 0.25, 0.0815], ["Ir", "2e", 0.6126, 0.25, 0.7456]], "relaxed_in": "r²SCAN", "starting_structure": "a calculated one from the Alexandria database"}, "values": {"sites": {"Ir": {"isomer_shift_mm_per_s": 0.77, "quadrupole_splitting_mm_per_s": 0.35, "Vzz_1e21_V_per_m2": 2.24, "asymmetry": 0.36, "Vzz_axis": "along b", "contact_hyperfine_field_T": null}}}, "ground_state": {"method": "r²SCAN", "program": "dft", "energy_above_hull_meV_per_atom": 42, "magnetic_order": "ferromagnetic"}, "notes_on_the_results": {"notes": ["The parameters are for atoms at rest. Velocities are for the γ ray of 73 keV. The splitting has the sign of eQVzz, for the ground level's tabulated quadrupole moment Q of +751 mb (Stone, IAEA, INDC(NDS)-0833, 2021).", "At Ir, a coarser mesh of k-points changes the quadrupole splitting by 0.05 mm/s.", "At Ir the calculation gives a contact hyperfine field of −121.6 T, counted as positive along the crystal's net spin moment.", "By Löwdin's projections in the DFT code, Ir's d orbitals hold 8.19 electrons, and dxy + dx²−y² − (dxz + dyz)/2 − dz² is −0.02, with z along the axis of Vzz. These counts move charge from anions to cations, so they compare only between sites with like neighbours, and to about 0.03 electron. A positive imbalance makes Vzz more positive, but uneven p orbitals, which aren't counted, often outweigh it.", "The isomer shift is against Ir metal, from the density at the nucleus by a straight line that is fitted to the measured shifts of 7 sites. So few sites make the known error itself unsure, and five of them are complex ions, which we calculated in salts of our own choice."]}, "run_times": {"this_property": ["r²SCAN single point with electric field gradients (12 atoms, 1,296 k-points, spin-polarised): 3.3 min on 16 vCPUs (Intel Xeon).", "r²SCAN single point with electric field gradients on a coarser k-mesh as a check (12 atoms, 630 k-points, spin-polarised): 92 s on 16 vCPUs (Intel Xeon).", "r²SCAN single point (12 atoms, 630 k-points, spin-polarised): 98 s on 16 vCPUs (AMD EPYC).", "Together these used 1.7 vCPU-hours."]}}